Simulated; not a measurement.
{"formula": "RbCaRhCl6", "space_group": "P312", "property": "spin–orbit splittings at the band edges", "method": {"name": "r²SCAN with spin–orbit coupling", "program": "dft", "known_error": "In our tests on 11 semiconductors with no atom heavier than tellurium, r²SCAN's split-off energies were typically 5% under the measured ones (in Carrier and Wei, arXiv:cond-mat/0403409), while its gaps are usually too narrow, and its spin splittings have had only one test against measurement (Sakano et al., arXiv:1205.3005)."}, "notes": ["The bands, and so the gap, were made self-consistent with spin–orbit coupling, with no atom moved.", "Coordinates of k are in the reciprocal axes of the conventional cell.", "The remaining notes are on the crystal's structure and ground state.", "In our tests on compounds of Rh, Ir, Pd, Pt or Au with oxygen or a halogen, the gap in r²SCAN+rVV10 was typically 30 to 50% narrower than HSE06's, which may itself be too wide."], "values": {"r²SCAN_gap_without_the_coupling_eV": 2.29, "r²SCAN_gap_with_the_coupling_eV": 2.23, "valence_top_at": "near k = (0.67, −0.33, 0.08)", "conduction_bottom_at": "near k = (0.67, −0.33, 0.21)", "valence_spin_splitting_meV": 72, "conduction_spin_splitting_meV": 1}, "structure": {"cell": {"a": 6.596, "c": 7.115}, "sites": [["Rb", "1a", 0, 0, 0], ["Ca", "1d", "1/3", "2/3", 0.5], ["Rh", "1f", "2/3", "1/3", 0.5], ["Cl", "6l", 0.3824, 0.0414, 0.6961]], "relaxed_in": "r²SCAN+rVV10", "starting_structure": "a calculated one from the Alexandria database"}, "ground_state": {"method": "r²SCAN+rVV10", "program": "dft", "energy_above_hull_meV_per_atom": 57, "magnetic_order": "none"}, "notes_on_the_results": {"notes": ["Without the coupling, neither edge is a threefold level that lies clear of the other bands, so no split-off energy is given.", "Spins at the valence edge: the band's two branches lie 72 meV apart, with their spins along [0 0 1]. The edge is a valley away from the k-points at which time reversal makes them meet, so it has no linear coefficient. Of such points the band comes nearest to the edge at L, 13 meV lower, near which its branches part by 2αk, with α of 0.06 eV Å along [2 1 0], under 0.05 roughly along [0 1 0], and next to nothing at right angles to both.", "Spins at the conduction edge: the band's two branches lie 1.5 meV apart. The edge is a valley away from the k-points at which time reversal makes them meet, so it has no linear coefficient."]}, "run_times": {"this_property": ["r²SCAN single point, 2 runs (9 atoms): 11 s (4×4×4 k-mesh) and 28 s (192 k-points) on 4 vCPUs (Intel Xeon).", "r²SCAN single point with band energies, 3 runs (9 atoms, 4×4×4 k-mesh): from 15 s (bands at 12 k-points) to 36 s (bands at 55 k-points) on 4 vCPUs (Intel Xeon), summing to 83 s.", "r²SCAN+SOC single point with band energies (9 atoms, 4×4×4 k-mesh, with a search for the band edges over many further k-points): 32 s on 16 vCPUs (Intel Xeon).", "Together these used 17 vCPU-minutes."]}}